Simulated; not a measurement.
{"formula": "BaPt2GaGe", "space_group": "P4/nmm", "property": "Bader charges", "method": {"name": "r²SCAN, with Bader's analysis of the density", "program": "our DFT code", "known_error": "In our tests on over 100 crystals, our DFT code's and VASP's mean charges of an element differed by 0.01 e in the median, and by about 0.3 e at most, in perchlorates, where our DFT code's match a calculation with all the electrons."}, "notes": ["Sites are numbered by element in the order of the structure's list, and are given only where an element's atoms differ by 0.05 e or more.", "A Bader charge is not an oxidation state: in a salt it's usually smaller, and in an alloy it also counts how the atoms share the space.", "Our own script averages the atoms' charges, and gives any maximum of the density on a bond between two like atoms of a non-metal or metalloid to those atoms.", "Electrons between the atoms, as in an electride, count as an atom's unless the density has a maximum there.", "The values leave out spin–orbit coupling."], "structure": {"origin_choice": 2, "cell": {"a": 4.479, "c": 10.49}, "sites": [["Ba", "2c", 0.25, 0.25, 0.2506], ["Pt", "2a", 0.75, 0.25, 0], ["Pt", "2c", 0.25, 0.25, 0.6253], ["Ga", "2b", 0.75, 0.25, 0.5], ["Ge", "2c", 0.25, 0.25, 0.8827]], "relaxed_in": "r²SCAN", "starting_structure": "a calculated one from the Open Quantum Materials Database"}, "values": {"mean_charges_e": {"Ba": 1.31, "Pt": -1.04, "Ga": 0.48, "Ge": 0.3}, "charges_of_unlike_sites_e": {"Pt1": -0.82, "Pt2": -1.26}, "mean_basin_volumes_Å3": {"Ba": 23.8, "Pt": 24.7, "Ga": 15.3, "Ge": 16.8}}, "ground_state": {"method": "r²SCAN", "program": "our DFT code", "energy_above_hull_meV_per_atom": 61, "magnetic_order": "none"}, "run_times": {"this_property": ["Our DFT code, r²SCAN single point with Bader charges (10 atoms, 432 k-points): 35 s on 4 vCPUs (AMD EPYC)."]}}